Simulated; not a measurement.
{"formula": "Zr3IrPdAuZn3", "space_group": "P-6", "property": "plasma frequency and Fermi velocity", "method": {"name": "r²SCAN", "program": "The DFT code and BoltzTraP2 26.3.1", "known_error": "In our tests on 28 metals, its plasma frequencies missed the measured ones by 13% in the median and were mostly too high, most of all in the magnets Fe and FeSn, at 1.7 and 2.6 times the measured."}, "notes": ["BoltzTraP2 interpolated the bands from 150 irreducible k-points. The sums over the Fermi surface are at 300 K, without spin–orbit coupling. The plasma frequency is Drude's, unscreened. All electrons are taken to have one mean free path λ, which isn't calculated. Correlations that make electrons heavier are left out."], "values": {"plasma_frequency_eV": 3.2, "rms_fermi_velocity_1e5_m_per_s": 3.81, "resistivity_times_mean_free_path_1e-16_ohm_m2": 19.7, "lowest_plasma_frequency_eV": 2.35, "highest_plasma_frequency_eV": 4.43, "resistivity_times_mean_free_path_along_best_axis_1e-16_ohm_m2": 10.9, "resistivity_times_mean_free_path_along_worst_axis_1e-16_ohm_m2": 32.8}, "structure": {"cell": {"a": 7.277, "c": 3.434}, "sites": [["Zr", "3j", 0.0633, 0.3207, 0], ["Ir", "1b", 0, 0, 0.5], ["Pd", "1d", "1/3", "2/3", 0.5], ["Au", "1e", "2/3", "1/3", 0], ["Zn", "3k", 0.3953, 0.3379, 0.5]], "relaxed_in": "r²SCAN", "starting_structure": "a calculated one from the Open Quantum Materials Database"}, "ground_state": {"method": "r²SCAN", "program": "dft", "energy_above_hull_meV_per_atom": 0, "magnetic_order": "none"}, "notes_on_the_results": {"notes": ["The plasma frequency is 2.35 eV in the ab plane and 4.43 along c, with a root mean square of 3.20. On their own k-mesh, these sums have 0.47 states per eV and atom at the Fermi level.", "The resistivity times λ is 32.8 × 10⁻¹⁶ Ω m² in the ab plane and 10.9 along c, with a harmonic mean of 19.7."]}, "run_times": {"this_property": ["r²SCAN single point with band energies (9 atoms, 432 k-points, bands at 72 k-points): 35 s on 4 vCPUs (AMD EPYC).", "r²SCAN single point with band energies, 2 runs (9 atoms, 432 k-points): 15 s (bands at 150 k-points) and 20 s (bands at 320 k-points) on 16 vCPUs (AMD EPYC).", "BoltzTraP2, band interpolation and Boltzmann transport, 2 runs (9 atoms, 6 bands): 5 s (72 irreducible k-points) and 5 s (150 irreducible k-points) on 4 vCPUs (AMD EPYC).", "Together these used 12 vCPU-minutes."]}}